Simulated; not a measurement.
{"formula": "La3Au4In4", "space_group": "Immm", "property": "relaxed structure and formation energy", "method": {"name": "r²SCAN", "program": "our DFT code", "known_error": "On alloys and other crystals with few anions or none in our tests, it missed measured formation enthalpies by 0.05 eV per atom and volumes by 1.5% on average. Its competing phases and elements may have used any of our builds. Put on one zero, their energies agreed within 0.13 meV per atom in nine of ten, but about one magnetic run in fifty ended in another state."}, "notes": ["A learned potential took the relaxation's first steps, and DFT finished it. No distortion of lower symmetry was looked for, except any that an order of spins or orbitals brings, so the crystal may be unstable against one.", "The values with spin–orbit coupling rest on a further run, with no atom moved. All the others leave it out. In our tests on six compounds, our DFT code and VASP differed by 0.01 eV per atom on average in the coupling's effect on the formation energy.", "The hull is built from a list of measured and predicted phases of these elements, in the same method. Most of those were relaxed by a learned potential and then loosely by DFT, which in a few left the potential's cell as it was.", "In our tests the cohesive energies of 22 transition metals missed by 0.4 eV per atom on average, and a compound carries its elements' errors in proportion.", "The states at the Fermi level are averaged over about 0.1 eV.", "A label such as La1 counts that element's sites, in the structure's order.", "The formation energy is relative to double hcp La, fcc Au and tetragonal In.", "Our list of phases has no other structure of this formula, so none was compared."], "values": {"formation_energy_eV_per_atom": -0.761, "energy_above_hull_meV_per_atom": 32, "cohesive_energy_eV_per_atom": 3.95, "band_gap_eV": 0.0, "states_at_fermi_level_per_eV_per_atom": 0.66, "unenhanced_sommerfeld_coefficient_mJ_per_K2_per_mol_of_atoms": 1.56, "density_g_per_cm3": 10.17, "volume_Å3_per_atom": 24.7, "magnetic_order": "none", "formation_energy_with_spin_orbit_eV_per_atom": -0.787, "band_gap_with_spin_orbit_eV": 0.0, "states_at_fermi_level_with_spin_orbit_per_eV_per_atom": 0.61, "dimensions_of_bonding": 3, "is_polar": false, "nearest_neighbours_Å": {"Au–In": 2.81, "La–Au": 3.27}, "neighbours": {"La1": "6 Au (4 at 3.27 and 2 at 3.44 Å) and 8 In at 3.80 Å", "La2": "6 Au (4 at 3.29 and 2 at 3.35 Å), 6 In (4 at 3.35 and 2 at 3.59 Å) and 1 La at 3.78 Å", "Au1": "2 In at 2.81 Å, 1 Au at 2.99 Å and 6 La (2 at 3.27 and 4 at 3.29 Å)", "Au2": "6 In (4 at 2.81 and 2 at 2.91 Å) and 3 La (2 at 3.35 and 1 at 3.44 Å)", "In": "4 Au (3 at 2.81 and 1 at 2.91 Å), 3 In (1 at 3.04 and 2 at 3.44 Å) and 5 La (2 at 3.35, 1 at 3.59 and 2 at 3.80 Å)"}, "lowest_mixture_of_other_formulas": [{"formula": "La2Au3In4", "space_group": "P-62m", "share_of_atoms": 0.441, "formation_energy_eV_per_atom": -0.724, "structure_is_by_analogy": true}, {"formula": "LaAuIn", "space_group": "P-62m", "share_of_atoms": 0.441, "formation_energy_eV_per_atom": -0.866, "structure_is_from": "the Materials Project"}, {"formula": "La4Au10In3", "space_group": "Cmce", "share_of_atoms": 0.119, "formation_energy_eV_per_atom": -0.781, "structure_is_by_analogy": true}], "energy_above_that_mixture_meV_per_atom": 32}, "structure": {"cell": {"a": 4.482, "b": 7.764, "c": 15.615}, "sites": [["La", "2a", 0, 0, 0], ["La", "4j", 0.5, 0, 0.3791], ["Au", "4h", 0, 0.1924, 0.5], ["Au", "4i", 0, 0, 0.22], ["In", "8l", 0, 0.3043, 0.329]], "relaxed_in": "r²SCAN", "before_relaxation": {"source": "a calculated one from the Alexandria database", "space_group": "Immm", "cell": {"a": 4.509, "b": 7.816, "c": 15.707}, "sites": [["La", "2a", 0, 0, 0], ["La", "4j", 0.5, 0, 0.3789], ["Au", "4h", 0, 0.1911, 0.5], ["Au", "4i", 0, 0, 0.2206], ["In", "8l", 0, 0.3042, 0.3297]]}}, "notes_on_the_results": {"notes": ["No lower state came from starting with parallel or opposed spins."]}, "run_times": {"relaxation_and_ground_state": ["The learned potential PET-MAD, first guess at the structure, which DFT may not use (11 atoms): 12 s on 4 vCPUs (AMD EPYC).", "Our DFT code, r²SCAN single point, 8 runs (11 atoms): from 10 s (135 k-points, light settings) to 48 s (135 k-points, spin-polarised, light settings) on 4 vCPUs (AMD EPYC), summing to 3.8 min.", "Our DFT code, r²SCAN single point, 4 runs: from 15 s (11 atoms, 384 k-points) to 31 s (22 atoms, 64 k-points, spin-polarised, light settings) on 16 vCPUs (AMD EPYC), summing to 93 s.", "Our DFT code, r²SCAN relaxation (11 atoms, 135 k-points, 5 steps): 13 s on 16 vCPUs (AMD EPYC).", "Our DFT code, r²SCAN single point with band energies (11 atoms, 160 k-points, bands at 175 k-points): 16 s on 16 vCPUs (AMD EPYC).", "Our DFT code, r²SCAN single point with density of states (11 atoms, 80 k-points, 640-point k-mesh for the density of states): 13 s on 16 vCPUs (AMD EPYC).", "Our DFT code, r²SCAN+SOC single point with density of states (11 atoms, 80 k-points, 640-point k-mesh for the density of states): 35 s on 16 vCPUs (AMD EPYC).", "Together these used 61 vCPU-minutes."]}}